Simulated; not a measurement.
{"formula": "Rb2Cd2PdCl8", "space_group": "C2/m", "property": "electric field gradients and quadrupole couplings", "method": {"name": "r²SCAN+rVV10", "program": "dft", "known_error": "In our tests on 74 crystals, 83 quadrupole couplings of various elements lay typically 10% from the measured ones, and within 25% four times in five, though small ones can be far off."}, "notes": ["The gradients are for atoms at rest. Vzz is the tensor's principal value of largest size. A coupling is the size of eQVzz/h, for the isotope's tabulated quadrupole moment Q (Stone, IAEA, INDC(NDS)-0833, 2021). A site's number counts its element's sites in the structure's order.", "The remaining notes are on the crystal's structure and ground state.", "In our tests on compounds of Rh, Ir, Pd, Pt or Au with oxygen or a halogen, the gap in r²SCAN+rVV10 was typically 30 to 50% narrower than HSE06's, which may itself be too wide."], "caution": "Some of these results are doubtful; see the notes after them.", "structure": {"cell": {"a": 11.702, "b": 6.562, "c": 9.146, "beta": 107.83}, "sites": [["Rb", "4i", 0.3869, 0, 0.174], ["Cd", "4i", 0.1299, 0, 0.4106], ["Pd", "2a", 0, 0, 0], ["Cl", "4i", 0.0948, 0, 0.6854], ["Cl", "4i", 0.3493, 0, 0.5082], ["Cl", "8j", 0.1247, 0.2405, 0.1522]], "relaxed_in": "r²SCAN+rVV10", "starting_structure": "a calculated one from the Open Quantum Materials Database"}, "values": {"sites": {"Rb": {"Vzz_1e21_V_per_m2": -2.57, "asymmetry": 0.03, "isotope": "87Rb", "quadrupole_coupling_size_MHz": 8.3, "highest_NQR_line_MHz": 4.15}, "Cd": {"Vzz_1e21_V_per_m2": -15.5, "asymmetry": 0.91}, "Pd": {"Vzz_1e21_V_per_m2": null}, "Cl1": {"Vzz_1e21_V_per_m2": -7.53, "asymmetry": 0.91, "Vzz_axis": "along b", "isotope": "35Cl", "quadrupole_coupling_size_MHz": 14.9, "highest_NQR_line_MHz": 8.4}, "Cl2": {"Vzz_1e21_V_per_m2": 10.9, "asymmetry": 0.57, "Vzz_axis": "towards a neighbouring Cd", "isotope": "35Cl", "quadrupole_coupling_size_MHz": 21.5, "highest_NQR_line_MHz": 11.3}, "Cl3": {"Vzz_1e21_V_per_m2": 15.2, "asymmetry": 0.49, "Vzz_axis": "towards a neighbouring Pd", "isotope": "35Cl", "quadrupole_coupling_size_MHz": 29.9, "highest_NQR_line_MHz": 15.6}}}, "ground_state": {"method": "r²SCAN+rVV10", "program": "dft", "energy_above_hull_meV_per_atom": 35, "magnetic_order": "none"}, "notes_on_the_results": {"notes": ["In 10²¹ V/m², Vzz comes out as −18.8 (asymmetry 0.06) at Pd. That isn't given as a value, since it's what is left of large parts that cancel, on which our codes have disagreed.", "By Löwdin's projections, Cl1's p orbital along the axis of Vzz holds 1.96 electrons, and the two across it 1.85 each on average; Cl2's p orbital along the axis of Vzz holds 1.79 electrons, and the two across it 1.95 each on average; Cl3's p orbital along the axis of Vzz holds 1.66 electrons, and the two across it 1.94 each on average. These counts move charge from anions to cations, so they compare only between sites with like neighbours, and to about 0.03 electron. In our tests such counts followed large changes of a gradient, but not always those of about 10%.", "Where the asymmetry is near 1, Vzz's sign and axis say little."]}, "run_times": {"this_property": ["r²SCAN+rVV10 single point with electric field gradients (13 atoms, 135 k-points): 13 s on 16 vCPUs (Intel Xeon).", "r²SCAN+rVV10 single point (13 atoms, 135 k-points): 15 s on 16 vCPUs (Intel Xeon).", "Together these used 7.5 vCPU-minutes."]}}